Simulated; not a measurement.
{"formula": "CdAl4O7", "space_group": "C2/c", "property": "effective masses", "method": {"name": "r²SCAN without spin–orbit coupling or phonons, as the bare bands' conductivity masses, averaged over each edge's carriers at 300 K", "program": "The DFT code and BoltzTraP2 26.3.1", "known_error": "In our tests against HSE06 with spin–orbit coupling, r²SCAN's mean masses were 8% off for the electrons of 12 semiconductors and 13% off for the holes of nine, which were mostly too light."}, "notes": ["A carrier's mass is the harmonic mean over directions.", "The distance to the next band is the least at one k-point, among the states within 0.1 eV of the edge.", "Values are capped at 50 mₑ. A heavier mass is only rough, and the interpolation's noise can make it far too light.", "The remaining notes are on the crystal's structure and ground state.", "The gap in r²SCAN is typically 20 to 30% too narrow, by our tests."], "structure": {"cell": {"a": 12.629, "b": 8.854, "c": 5.417, "beta": 105.39}, "sites": [["Cd", "4e", 0, 0.2101, 0.25], ["Al", "8f", 0.1226, 0.4383, 0.7388], ["Al", "8f", 0.1578, 0.0835, 0.8159], ["O", "4e", 0, 0.4712, 0.25], ["O", "8f", 0.1144, 0.0652, 0.0963], ["O", "8f", 0.1162, 0.2504, 0.648], ["O", "8f", 0.1962, 0.4461, 0.0715]], "relaxed_in": "r²SCAN", "starting_structure": "a calculated one from the Materials Project"}, "values": {"electron_mass_mₑ": 0.43, "electron_masses_by_direction_mₑ": {"at 15° from the normal to the ab plane": 0.41, "along b": 0.43, "at 15° from a": 0.45}, "electron_density_of_states_mass_mₑ": 0.42, "effective_density_of_conduction_states_at_300_K_per_cm3": 6.9e+18, "conduction_bottom_at": "Γ", "distance_to_the_next_conduction_band_eV": 2.36, "hole_mass_mₑ": 2.2, "hole_masses_by_direction_mₑ": {"along c": 0.74, "normal to the bc plane": "over 50", "along b": "over 50"}, "hole_density_of_states_mass_mₑ": 6.7, "effective_density_of_valence_states_at_300_K_per_cm3": 4.3e+20, "valence_top_at": "Γ", "distance_to_the_next_valence_band_eV": 0.3}, "ground_state": {"method": "r²SCAN", "program": "dft", "energy_above_hull_meV_per_atom": 20, "magnetic_order": "none"}, "notes_on_the_results": {"notes": ["Holes, whose edge lies at Γ: 0.74 mₑ along c, 120 normal to the bc plane and 310 along b, with a harmonic mean of 2.20. Their density-of-states mass, with all bands and valleys, is 6.69 mₑ. At the edge's own wavevector, the next band lies 0.44 eV lower. Among the states within 0.1 eV of the edge, that vertical distance falls to about 0.30 eV."]}, "run_times": {"this_property": ["r²SCAN single point with band energies, 5 runs (24 atoms, 36 k-points): from 9 s (bands at 59 k-points) to 29 s (bands at 320 k-points) on 16 vCPUs (AMD EPYC), summing to 95 s.", "r²SCAN single point with band energies (24 atoms, 36 k-points, bands at 5 k-points): 9 s on 4 vCPUs (AMD EPYC).", "BoltzTraP2, band interpolation and Boltzmann transport (24 atoms, 4 bands, 507 irreducible k-points): 21 s on 4 vCPUs (AMD EPYC).", "Together these used 27 vCPU-minutes."]}}